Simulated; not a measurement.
{"formula": "Eu2(C4O4)2(C2O4)·4H2O", "space_group": "P2_1/c", "property": "band gap and magnetic moments under pressure", "method": {"name": "r²SCAN+rVV10, from cells of slightly less and more volume with the shape and atoms relaxed, at 0 K", "program": "dft", "known_error": "In our tests of r²SCAN on nine mostly stiff crystals without moments, the gap's dE/d ln V was on average 1.0 eV from the measured one and its dE/dP 7 meV per GPa, though a soft crystal's error per GPa can be many times that, and those tests say nothing of a magnet's slopes."}, "notes": ["The remaining notes are on the crystal's structure and ground state.", "r²SCAN puts Eu's filled 4f levels too high, which narrows the gap of a compound of divalent Eu or closes it, and its volume can be 5% too small. It also binds trivalent Eu too weakly, by about 0.6 eV for each Eu atom beyond its usual error, in our test against measurement.", "Beside the open 4f shell of trivalent Ce, Eu or Yb, the gap in r²SCAN+rVV10 usually opens at the 4f levels, and was 4 to 8 times too narrow in our tests on five oxides.", "r²SCAN+rVV10 can choose the wrong magnetic order, or give one to a crystal that really has none."], "caution": "Some of these results are doubtful; see the notes after them.", "values": {"gap_slope_with_pressure_meV_per_GPa": 21.4, "gap_slope_with_log_volume_eV": -0.54, "least_direct_gap_slope_with_log_volume_eV": -0.41, "log_moment_slope_with_log_volume": 0.17, "hydrostatic_bulk_modulus_GPa": 25.0}, "structure": {"cell": {"a": 9.633, "b": 9.622, "c": 9.932, "beta": 119.43}, "sites": [["Eu", "4e", 0.2327, 0.0579, 0.3681], ["H", "4e", -0.0171, 0.1292, 0.0436], ["H", "4e", 0.043, 0.7344, 0.3545], ["H", "4e", 0.1617, 0.1225, 0.8593], ["H", "4e", 0.2409, 0.1723, 0.0351], ["C", "4e", 0.0694, 0.0162, 0.5827], ["C", "4e", 0.2922, 0.6464, 0.6502], ["C", "4e", 0.3279, 0.7474, 0.0656], ["C", "4e", 0.4509, 0.6588, 0.7815], ["C", "4e", 0.4919, 0.7351, 0.2003], ["O", "4e", 0.0351, 0.0106, 0.6901], ["O", "4e", 0.0409, 0.1823, 0.1399], ["O", "4e", 0.1755, 0.5732, 0.63], ["O", "4e", 0.2022, 0.0443, 0.5971], ["O", "4e", 0.2054, 0.2018, 0.9296], ["O", "4e", 0.2486, 0.6907, 0.9371], ["O", "4e", 0.3874, 0.1642, 0.263], ["O", "4e", 0.4875, 0.1011, 0.5902]], "relaxed_in": "r²SCAN+rVV10", "starting_structure": "a measured one from the Crystallography Open Database"}, "ground_state": {"method": "r²SCAN+rVV10", "program": "dft", "energy_above_hull_meV_per_atom": 170, "band_gap_eV": 0.12, "magnetic_order": "ferromagnetic", "kind_of_order_is_decided_in_this_method": false}, "notes_on_the_results": {"notes": ["With 1% less and more volume (steps of 0.01 in ln V), and the shape and atoms relaxed, in the same magnetic order, the pressure changes by +0.26 and −0.24 GPa, which is a bulk modulus of 25.0 GPa. Each 1% of volume changes a by 0.14%, b by 0.59% and c by 0.14%, and the angles too.", "The r²SCAN+rVV10 gap changes by +5 meV when squeezed and by −5 meV when stretched, so dE/d ln V is −0.54 eV and dE/dP is 21.4 meV per GPa.", "The least direct gap changes by +4 meV when squeezed and by −4 meV when stretched, so its dE/d ln V is −0.41 eV and its dE/dP is 16.4 meV per GPa.", "The integral of the spin density's size, which is 0.36 μB per atom, changes by −0.17% when squeezed and by +0.18% when stretched, so d ln m/d ln V is 0.17. The net moment doesn't change.", "A slope of under 1 eV in the volume is within the method's error, so even its sign is unsure.", "The remaining notes are on the crystal's structure and ground state.", "Its Eu has a moment of about 6 μB, which marks it as trivalent, or nearly so. The real trivalent ion has no moment in its ground state, since its orbital moment, which is left out here, cancels its spin. r²SCAN+rVV10 also puts its one empty majority-spin 4f level at or just above the Fermi level, which closes any real gap or makes it far too narrow.", "The magnetic order is undecided, since the lowest states are too close to rank with confidence."]}, "run_times": {"this_property": ["r²SCAN+rVV10 relaxation in a fixed cell, 7 runs (72 atoms, 60 k-points, spin-polarised): from 1.7 min (2 steps) to 9.8 min (7 steps) on 16 vCPUs (Intel Xeon), summing to 43 min.", "r²SCAN+rVV10 single point with band energies, 3 runs (72 atoms, 60 k-points, bands at 80 k-points, spin-polarised): 2.5 to 3.9 min each on 16 vCPUs (Intel Xeon), summing to 10 min.", "Together these used 14 vCPU-hours."]}}